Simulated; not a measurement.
{"formula": "EuIrSi3", "space_group": "I4mm", "property": "surface energy and work function", "of": {"face": "(0 0 1)", "terminations": ["Ir, with 2 Si at 1.07 Å beneath it as cut", "Eu, with Si at 0.85 Å beneath it as cut"]}, "method": {"name": "r²SCAN on a slab", "program": "dft", "known_error": "In our r²SCAN tests on four faces of Fe and Ni, work functions were 0.25 to 1.0 eV too low, and Fe's mean surface energy matched measurement; other magnets' are untested."}, "notes": ["The slab was started in the crystal's magnetic order, and no other was tried at the face.", "The surface stress is rough: in our test on one face of a metal, it went from 0.8 to 1.9 N/m with the mesh and the thickness.", "The moments are sizes, for each element's outermost atoms, however deep those lie. Each is within a sphere whose radius is about 0.4 of its atom's shortest bond, so a change in that bond at the face changes the value by that alone.", "The cut breaks 22.4 Eu–Ir (3.35 Å), 22.4 Eu–Si (3.34 Å) and 5.6 Ir–Si (2.36 Å) bonds per nm², for the two new faces together.", "The slab's two sides differ, so its energy and stress are their means, and any pair of numbers is in the order of the terminations.", "The slab is bare and stoichiometric. A learned potential (PET-OMat) chose its cut and starting positions, from which r²SCAN relaxed it, with its middle held. A reconstruction may have been missed, and no other thickness was tried.", "The values leave out spin–orbit coupling.", "The remaining notes are on the crystal's structure and ground state.", "r²SCAN puts Eu's filled 4f levels too high, which narrows the gap of a compound of divalent Eu or closes it, and its volume can be 5% too small. It also binds trivalent Eu too weakly, by about 0.6 eV for each Eu atom beyond its usual error, in our test against measurement.", "r²SCAN can choose the wrong magnetic order in a metal."], "caution": "Some of these results are doubtful; see the notes after them.", "structure": {"cell": {"a": 4.224, "c": 9.862}, "sites": [["Eu", "2a", 0, 0, 0], ["Ir", "2a", 0, 0, 0.3468], ["Si", "2a", 0, 0, 0.586], ["Si", "4b", 0, 0.5, 0.2379]], "relaxed_in": "r²SCAN", "starting_structure": "a calculated one from the Materials Project", "slab": {"atoms": 20, "thickness_A": 19.7, "surface_cell": {"a": 4.22, "b": 4.22, "gamma": 90.0}}}, "values": {"mean_surface_energy_J_per_m2": 1.7, "work_function_eV": [4.71, 2.45], "mean_tensile_surface_stress_averaged_over_directions_N_per_m": 1.1, "outer_atoms_move_out_from_slab_middle_A": [{"Ir": -0.07}, {"Eu": -0.11}], "moment_within_spheres_of_topmost_atoms_μB": [{"Eu": 6.67}, {"Eu": 6.8}], "their_moment_within_spheres_in_the_crystal_μB": [{"Eu": 6.66}, {"Eu": 6.66}]}, "ground_state": {"method": "r²SCAN", "program": "dft", "energy_above_hull_meV_per_atom": 0, "magnetic_order": "antiferromagnetic"}, "notes_on_the_results": {"notes": ["The final run, on a finer mesh than the relaxation's, leaves forces of up to 0.09 eV/Å, so the moves are rough.", "Another cut of this face gives 1.75 J/m², as the mean of its two sides.", "The remaining notes are on the crystal's structure and ground state.", "Spin–orbit coupling takes the ground state's density of states at the Fermi level from 0.45 to 0.57 per eV per atom."]}, "run_times": {"this_property": ["The learned potential PET-OMat, first guess at the structure, which DFT may not use (10 atoms): 9 s on 4 vCPUs (Intel Xeon).", "The learned potential PET-OMat, screening and relaxations of candidate slabs, 3 runs (at most 96 atoms): from 33 s (1 face) to 2.0 min (12 faces) on 16 vCPUs, summing to 3.5 min.", "r²SCAN relaxation in a fixed cell, 5 runs (spin-polarised, cell with vacuum): from 42 s (30 atoms, 36 k-points, 5 steps) to 3.3 min (30 atoms, 36 k-points, 6 steps) on 16 vCPUs, summing to 7.4 min.", "r²SCAN single point, 7 runs (spin-polarised): from 24 s (10 atoms, 1,183 k-points) to 4.0 min (30 atoms, 78 k-points, cell with vacuum) on 16 vCPUs, summing to 14 min.", "r²SCAN single point, 2 runs (10 atoms, spin-polarised): 1.9 min (1,248 k-points) and 3.2 min (1,326 k-points) on 4 vCPUs (Intel Xeon 6975P-C).", "Together these used 7.0 vCPU-hours.", "These runs were for 5 cuts of its faces together."]}}